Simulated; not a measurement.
{"formula": "Ba3NF3", "space_group": "P2_1/m", "property": "point defect", "of": {"defect": "interstitial H"}, "method": {"name": "r²SCAN supercell at one k-point, searched from several starting structures in PBEsol, relaxed in VASP, given its energies by single points in our DFT code, corrected for its size, and set against HSE06's band edges", "program": "VASP 6.6.1 for the supercells' structures, with our DFT code for their energies, our DFT code for the band edges and the permittivity, and pydefect 0.10.1 for the correction", "known_error": "Hydrogen's levels were 0.07 eV from measured ones on average in eight semiconductors; formation energies were 0.5 eV off for Schottky and Frenkel pairs, nearly all in halides, and a like calculation of neutral oxygen vacancies was 0.8 eV off. All those tests but the oxygen vacancies' had VASP's energies for the supercells, and not our DFT code's. The cells weren't relaxed again in our DFT code, which would usually change the energies only slightly."}, "notes": ["Charges from +1 to −1 were calculated, in a supercell of 56 atoms whose images lie 11.1 Å apart. There, at one mean-value k-point, away from Γ, VASP relaxed 13 defect structures with PBEsol, and then, with r²SCAN, the best at each charge that the defect held. A relaxation stops, often at its first step in the second functional, once it is predicted to gain under 4 meV more in the first or 8 meV in the second, and that gain is counted. One that runs out of steps may have up to 50 meV left. The size correction (after Kumagai and Oba) uses a static permittivity of 14 to 37 by axis.", "Only its likeliest places were calculated, so a lower one may have been missed. Only the nearest neighbours are listed, so longer bonds may be left out.", "The remaining notes are on the crystal's structure and ground state.", "The gap in r²SCAN is typically 20 to 30% too narrow, by our tests."], "structure": {"cell": {"a": 7.602, "b": 4.052, "c": 10.602, "beta": 102.14}, "sites": [["Ba", "2e", 0.0831, 0.25, 0.3677], ["Ba", "2e", 0.2247, 0.25, 0.9244], ["Ba", "2e", 0.5933, 0.25, 0.3453], ["N", "2e", 0.1675, 0.25, 0.657], ["F", "2e", 0.0103, 0.25, 0.108], ["F", "2e", 0.5544, 0.25, 0.0977], ["F", "2e", 0.6478, 0.25, 0.6053]], "relaxed_in": "r²SCAN", "starting_structure": "a calculated one from the Alexandria database"}, "values": {"host_band_gap_eV": 2.27, "stable_charges": [1, -1], "transition_levels": [{"charges": "+1/-1", "above_valence_band_eV": 1.67, "below_conduction_band_eV": 0.6}], "formation_energy_with_fermi_level_at_valence_band_top_eV": {"+1": -1.23, "-1": 2.11}, "formation_energy_with_fermi_level_in_mid_gap_eV": -0.09, "growth_for_these_energies": {"chemical_potentials_from_elements_at_0_K_eV": {"H": -0.88}, "in_equilibrium_with": ["the phases into which the crystal would decompose, in its place", "solid BaF₂ from the Materials Project", "solid Ba₂NF from the Materials Project", "solid Ba₁₂N₇ from our own calculations", "solid Ba₂NH from OQMD"]}}, "ground_state": {"method": "r²SCAN", "program": "our DFT code", "energy_above_hull_meV_per_atom": 41, "magnetic_order": "none"}, "notes_on_the_results": {"notes": ["Aligned by the mean electrostatic potential, HSE06's valence-band top lies 0.49 eV below r²SCAN's, and its conduction-band bottom 0.25 eV above r²SCAN's, whose gap is 1.53 eV with the supercell's settings. Unless it is said below, a deep level stays put while those edges move, so its depth changes by that edge's shift.", "The formation energies and levels are from single points in our DFT code with r²SCAN, at the same k-point, on the structures that VASP relaxed: the perfect cell's and the defect's at charges of +1 and −1. The elements' energies are our DFT code's too, as the chemical potentials are. The structures, the spins and the orbitals that decide which states count are VASP's. So are r²SCAN's own gap and band edges above.", "The level (+1/−1) takes more than one electron at once (negative U), and there the charge 0 lies 0.59 eV higher by a hydrogen-like estimate.", "At a charge of +1, it has 1 N at 1.03 Å. At a charge of −1, it has 4 Ba at 2.83 to 3.17 Å and 7 F at 2.89 to 3.34 Å.", "By these energies the crystal can't form from F₂ and N₂ at 1000 K and 1 bar (−1.09 eV for F and −1.03 eV for N), so, of the growths that its competing phases allow, the one that needs the least of those gases is taken, whether or not it is the best. These energies put the crystal 41 meV per atom above its competing phases of other formulas, so it is taken as level with them, which narrows the chemical potentials' range or fixes them. From H₂ gas at 1000 K and 1 bar, whatever else that would form, H⁺ costs −1.40 eV with the Fermi level at the valence-band top.", "Steam and hydrogen's other gaseous compounds are counted only as solids at 0 K, so in a crystal that hydrogen reduces easily the true formation energy is higher. With the Fermi level less than 1.23 eV above the valence-band top, or less than 0.16 eV below the conduction-band bottom, its energy is below zero, so it would form until it had pushed the Fermi level back."]}, "run_times": {"this_property": ["Our DFT code, r²SCAN single point (14 atoms, 30 k-points): 10 s on 4 vCPUs (Intel Xeon).", "Our DFT code, HSE06 single point with band energies (14 atoms, 30 k-points, bands at 5 k-points): 84 s on 16 vCPUs (AMD EPYC).", "Our DFT code, r²SCAN single point with band energies (14 atoms, 70 k-points, bands at 4 k-points): 17 s on 4 vCPUs (Intel Xeon).", "Our DFT code, r²SCAN DFPT Γ-point phonons, permittivity and Born charges with their ground state (14 atoms, 48 k-points, further k-points of its own for the field's response): 52 s on 16 vCPUs (AMD EPYC).", "pydefect, finite-size charge corrections, 13 runs: 2 to 3 s each on 4 vCPUs (AMD EPYC), summing to 37 s.", "Our DFT code, r²SCAN single point, 3 runs (1 k-point): from 33 s (57 atoms, charged cell) to 38 s (56 atoms) on 4 vCPUs (Intel Xeon), summing to 1.8 min.", "Its runs, timed or not, include those on the perfect crystal, and any on an element, but not those behind its hull of competing phases."]}}